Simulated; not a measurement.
{"reaction": "SiCl3Br → SiCl2Br + Cl", "what": "Loss of Cl from bromotrichlorosilane as a radical, in the gas", "about": "Each species is calculated as one uncharged molecule in vacuum, in its lowest form found, whatever its form in a real solid, liquid or vapour. Molecules are chosen to fill series, and some have never been made.", "series": ["Loss of Cl from MCl3Br as a radical, in the gas", "Loss of X from SiBrX3 as a radical, in the gas", "Loss of Cl from SiCl3Z as a radical, in the gas"], "method": {"program": "The DFT code, in Gaussian basis sets, with all electrons and scalar relativity (X2C).", "structures": "Shapes, conformers and spins were searched with the learned potential OrbMol-v2. The lowest few of each spin were then relaxed in PBE0-D3(BJ), which also gave the harmonic vibrations. That used x2c-TZVPPall on C and H, and the energies' basis on other atoms.", "energies": "Single points on those structures, each with a search for lower electronic states, in x2c-TZVPPall (quadruple zeta from K on) with added diffuse functions, and with no counterpoise correction. Open shells are unrestricted, and so is a singlet where that lowers it. Each species has the spin that is lowest in ωB97M-V, which is the main method. ωB97M(2) is a double hybrid.", "CCSD(T)": "On restricted Hartree–Fock orbitals, in x2c-TZVPPall, plus MP2's change on going to x2c-QZVPPall with added diffuse functions. Hf to Hg instead have cc-pwCVTZ-PP and cc-pwCVQZ-PP, with core potentials. The valence is correlated, with any shells just under it, and the rest is frozen. It isn't extrapolated to a complete basis.", "thermal_terms": "An ideal gas at 1 bar, of rigid rotors with PBE0-D3(BJ)'s unscaled harmonic vibrations. The entropy of modes under about 100 cm⁻¹ is damped by Grimme's formula. Only one conformer counts, so entropies and free energies of floppy molecules are rough. All the methods share these terms, and the spin–orbit shift.", "charges_and_bond_orders": "Intrinsic charges and spin populations come from the DFT code's own form of intrinsic atomic orbitals, and bond orders are Wiberg–Mayer indices in similar orbitals.", "spin_orbit_coupling": "Only degenerate radicals' first-order lowering is counted, from their PBE0 orbitals, or for a free atom from the DFT code's built-in PBE atom."}, "check_against_measurements": "On 36 measured main-group bond enthalpies (nearly all to H, halogens or alkyls, and none of them to Ga or In), ωB97M-V is off by a mean of 10 kJ/mol (3.1%), and passes the marks that were set beforehand. Its changes between like molecules are 18% off, and 40 of the 40 clear ones have the right sign. The other methods' mean errors are PBE0-D3(BJ) 4.7% on 39, r²SCAN-D4 5.4% on 39, ωB97M(2) 3.3%, CCSD(T) 3.3% on 38. Cases that the two ωB97M functionals were probably fitted to don't count for those.", "check_of_the_search": "Of 139 random reactions that were searched again, with 2.5 times the effort and other random starts, 0 of 263 species and 2 of 32 saddles came out over 4 kJ/mol lower. The largest fall in a barrier was 41 kJ/mol (13%). The reaction enthalpies moved by a mean of 0.1 kJ/mol (0.04%). That leaves out 1 whose repeat hadn't ended.", "products_less_reactants": {"enthalpy_at_298_K_kJ_per_mol": {"ωB97M-V": 456.1, "PBE0-D3(BJ)": 437.6, "r²SCAN-D4": 435.5, "ωB97M(2)": 452.5, "CCSD(T)": 446.6}, "agreement": "The 5 values agree on its sign. They span 21 kJ/mol, or 5% of ωB97M-V's.", "its_parts_kJ_per_mol": {"ωB97M-V electronic energy": 462.9, "spin–orbit shift": -3.7, "PBE0-D3(BJ) zero-point energy": -5.8, "heating to 298 K": 2.7}, "PBE0-D3(BJ)_entropy_at_298_K_J_per_mol_K": 151, "ωB97M-V_Gibbs_energy_at_1_bar_kJ_per_mol": {"298 K": 411, "500 K": 380, "700 K": 349}, "D3(BJ)_dispersion's_part_of_PBE0's_value_kJ_per_mol": 7.3}, "the_broken_bond_in_PBE0-D3(BJ)": {"ligand": "Cl", "distances_Å": {"Si–Cl": 2.024}, "bond_order": 0.9, "relaxed_force_constant_N_per_m": 304, "ligand's_intrinsic_charge_e": -0.28, "ligand's_Bader_charge_e": -0.74, "electronic_energy_to_part_the_unrelaxed_fragments_kJ_per_mol": 444, "their_relaxation_afterwards_kJ_per_mol": {"the rest": -1, "the ligand": 0}}, "ceilings_on_the_rate": {"method": "A rough ceiling, as no path was searched: the equilibrium constant, times the rate at which the two products would rejoin if every collision of hard spheres 5 Å across did so, and at most kT/h. A barrier to rejoining, a change of spin or the need to line up makes the real rate lower, perhaps by powers of ten. It's the forward rate alone, in the high-pressure limit, so a small molecule at a reactor's pressure can be far slower, and a surface far faster. The rates aren't checked against measurements, and an error of 10 kJ/mol changes one 8-fold at 300 °C. The methods share their entropies, whose error can be tenfold too, and isn't in the spread.", "200 °C": {"log10_of_the_rate_per_s": {"ωB97M-V": -32.6, "PBE0-D3(BJ)": -30.5, "r²SCAN-D4": -30.3, "ωB97M(2)": -32.2, "CCSD(T)": -31.5}, "spread_across_methods_in_powers_of_ten": 2.3, "in_ωB97M-V": {"set_by": "the products' parting", "ΔH_kJ_per_mol": 456, "log10_of_the_prefactor_of_exp(−ΔH/RT)_per_s": 17.8}}, "300 °C": {"log10_of_the_rate_per_s": {"ωB97M-V": -23.8, "PBE0-D3(BJ)": -22.1, "r²SCAN-D4": -21.9, "ωB97M(2)": -23.5, "CCSD(T)": -22.9}, "spread_across_methods_in_powers_of_ten": 1.9, "in_ωB97M-V": {"set_by": "the products' parting", "ΔH_kJ_per_mol": 456, "log10_of_the_prefactor_of_exp(−ΔH/RT)_per_s": 17.8}}, "400 °C": {"log10_of_the_rate_per_s": {"ωB97M-V": -17.7, "PBE0-D3(BJ)": -16.2, "r²SCAN-D4": -16.1, "ωB97M(2)": -17.4, "CCSD(T)": -16.9}, "spread_across_methods_in_powers_of_ten": 1.6, "in_ωB97M-V": {"set_by": "the products' parting", "ΔH_kJ_per_mol": 456, "log10_of_the_prefactor_of_exp(−ΔH/RT)_per_s": 17.7}}}, "species": [{"species": "SiCl3Br", "name": "bromotrichlorosilane", "formula": "BrCl3Si", "spin": "singlet", "starts_relaxed": {"by the learned potential": 16, "by DFT, until clearly higher": 3}, "in_PBE0-D3(BJ)": {"bonds_to_the_centre": [{"ligand": "Cl", "count": 3, "distances_Å": {"Si–Cl": 2.024}, "bond_order": 0.9, "relaxed_force_constant_N_per_m": 304, "ligand's_intrinsic_charge_e": -0.28}, {"ligand": "Br", "count": 1, "distances_Å": {"Si–Br": 2.184}, "bond_order": 0.94, "relaxed_force_constant_N_per_m": 249, "ligand's_intrinsic_charge_e": -0.22}], "angles_degrees": {"Br–Si–Cl": [110], "Cl–Si–Cl": [109]}, "centre's_charge_e": {"intrinsic": 1.06, "Bader": 2.89}, "dipole_moment_D": 0.18, "highest_filled_level_eV": -9.05, "orbital_gap_eV": 7.91, "zero_point_energy_kJ_per_mol": 17.9, "entropy_at_298_K_J_per_mol_K": 355, "strongest_harmonic_infrared_bands_[cm⁻¹,km/mol]": [[185, 3], [201, 7], [366, 8], [552, 162], [614, 319]], "atoms_Å": "Si 0.000 0.000 0.000; Cl 1.479 -1.108 -0.825; Cl 0.620 1.919 0.174; Cl -0.434 -0.729 1.838; Br -1.779 -0.087 -1.265"}}, {"species": "SiCl2Br", "name": "bromodichlorosilicon", "formula": "BrCl2Si", "spin": "doublet", "⟨S²⟩_in_ωB97M-V": 0.752, "starts_relaxed": {"by the learned potential": 16, "by DFT, until clearly higher": 3}, "in_PBE0-D3(BJ)": {"bonds_to_the_centre": [{"ligand": "Cl", "count": 2, "distances_Å": {"Si–Cl": 2.045}, "bond_order": 0.97, "relaxed_force_constant_N_per_m": 273, "ligand's_intrinsic_charge_e": -0.28}, {"ligand": "Br", "count": 1, "distances_Å": {"Si–Br": 2.209}, "bond_order": 1.01, "relaxed_force_constant_N_per_m": 221, "ligand's_intrinsic_charge_e": -0.21}], "angles_degrees": {"Br–Si–Cl": [110], "Cl–Si–Cl": [109]}, "centre's_charge_e": {"intrinsic": 0.76, "Bader": 2.11}, "centre's_intrinsic_spin_population": 0.71, "dipole_moment_D": 0.51, "highest_filled_level_eV": -7.02, "orbital_gap_eV": 3.47, "zero_point_energy_kJ_per_mol": 12.0, "entropy_at_298_K_J_per_mol_K": 341, "strongest_harmonic_infrared_bands_[cm⁻¹,km/mol]": [[144, 1], [214, 3], [401, 29], [538, 140], [580, 158]], "atoms_Å": "Si 0.000 0.000 0.000; Cl 1.442 -1.085 -0.963; Cl 0.604 1.950 0.120; Br -0.327 -0.812 2.029"}}, {"species": "Cl", "name": "chlorine atom", "formula": "Cl", "smiles": "[Cl]", "spin": "doublet", "⟨S²⟩_in_ωB97M-V": 0.752}], "run_times": ["search over shapes, conformers and spins, with the learned potential OrbMol-v2, 2 runs (4 to 5 atoms): 11 to 18 s each on 4 vCPUs (AMD EPYC).", "PBE0-D3(BJ) relaxations and vibrations, in the DFT code, 3 runs (1 to 5 atoms): 5 to 230 s each on 4 vCPUs (AMD EPYC, Intel Xeon).", "single points in four functionals, with PBE0's charges and bond orders, in the DFT code, 3 runs (1 to 5 atoms): 7 to 51 s each on 4 vCPUs (AMD EPYC, Intel Xeon).", "CCSD(T) in a triple-zeta basis, and MP2 in a quadruple-zeta one, in the DFT code, 2 runs (4 to 5 atoms): 37 to 74 s each on 8 vCPUs (AMD EPYC).", "CCSD(T) in a triple-zeta basis, and MP2 in a quadruple-zeta one, in the DFT code (1 atoms): 4 s on 4 vCPUs (AMD EPYC).", "PBE0-D3(BJ) single points of the two unrelaxed fragments, in the DFT code (4 atoms): 6 s on 4 vCPUs (AMD EPYC)."]}